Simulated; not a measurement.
{"conductor": "NiSi (MnP type)", "space_group": "Pnma", "boundary": "(111) twin boundary", "disorientation_deg": 83, "guest": "B in place of Si", "series": ["The resistance that guests add to the (111) twin boundary of NiSi (MnP type)", "The resistance that B adds to conductors' grain boundaries"], "method": "Landauer transmission at zero bias between two semi-infinite perfect crystals, from plane-wave PAW DFT in our DFT code, in r²SCAN, PBEsol and LAK (the meta-GGA of Lebeda, Aschebrock and Kümmel), all on one structure. The junction's potential comes from a slab of 160 atoms, with about 15 Å or more of each crystal, k-points that span 38 Å or more, a Gaussian smearing of 0.1 eV and no search for lower electronic states. Each crystal's potential comes from a bulk run of its own. The plane waves fade out smoothly around 480 eV in r²SCAN, 360 eV in PBEsol and 570 eV in LAK. The conductance per area, G, is averaged over the electrons' energies at 300 K, with the atoms at rest, and is summed over 716 inequivalent k-points in r²SCAN, which the program refined. With G₁ and G₂ the perfect crystals' ballistic conductances, the specific resistance is 1/G − (1/G₁ + 1/G₂)/2, a formula that takes the arriving electrons' directions to be randomised. 1 fΩ m² is 10⁻¹⁵ Ω m². Those sizes and methods are of the cell with 2.63 guests per nm². The clean boundary has the same cutoffs, in its own repeat.", "structure_found_by": "The clean boundary is flat, ordered and at 0 K. 1,863 trials on interatomic potentials, ranked by the learned potential PET-MAD, proposed its forms, at the crystal's own composition. r²SCAN relaxed the best in a periodic bicrystal, whose boundaries are about 13 Å apart, and this is the lowest that ended soundly, or the simplest that ties with it. It was then set between two perfect crystals at r²SCAN's lattice, which were held at the offset of that bicrystal's grains, and r²SCAN relaxed the 20 Å between them again, in a slab with about 7 Å or more of each. At 0.88 guests per nm², a learned potential proposed the guest's sites, r²SCAN relaxed 5 of them, and the lowest sound one was taken. Each denser cell starts from that site in a smaller repeat, with no new search, so it needn't be the lowest form at its coverage, and whether it would form wasn't calculated. Every cell was relaxed as a bicrystal with guests at one of its two boundaries, whose grains could part and slide, and then between perfect crystals as the clean one was. The guests are an ordered array, and not a random one. The dilute guest had no moment over 0.1 μB, so no cell has spin.", "tests": "On 15 ordered grain boundaries in 11 conductors, 25 Å of each crystal in the slab changed the resistance by at most 0.5%. Relaxing a region about 10 Å thicker around each of those boundaries changed its resistance by at most 2%. As a second code, SIESTA with TBtrans repeated 200 of our smaller ordered boundaries in PBEsol, on the same structures and by the same formula. Of those, 95 had a guest, and 183 were drawn at random. It gave no result on 2 more. Our DFT code's whole resistance differed from SIESTA's by a median 1.3%, and by at most 20%. In seven null tests, in which the guest was the host's own atom in a shaken supercell, the resistance came within 1.5% of the clean boundary's, and our margin for a real change is twice that. Without the refined run, what the guests add in the main method moved by a median 0.2% of the clean boundary's resistance, and by at most 3%, in 51 cells of 19 cases. A null test at copper's coherent twin was then 3.6% off, so without that run the margin is 7% at a boundary that reflects under a tenth.", "lab_check": "We found no usable measurement of what a known amount of an impurity adds to a boundary's resistance. On elemental metals' clean boundaries this method missed its lab check, as in earlier studies, since real polycrystals resisted up to several times as much.", "the_dilute_site": {"about": "In r²SCAN, PBEsol and RPBE, on r²SCAN's structures, scaled to each method's lattice, at a fixed length and at 0 K. A negative energy favours the boundary over the guest's lowest such site in the bulk. In 20 tests, twice the area moved such an energy by about 0.04 eV on average (3 to 6% of the mean size), and by 0.2 eV at most. The lab check above isn't of these energies.", "sort": "in place of Si", "distance_from_the_boundary's_plane_A": 1.21, "segregation_energy_eV": {"r²SCAN": -0.51, "PBEsol": -0.56, "RPBE": -0.5}}, "by_coverage": [{"guests_per_nm2": 0.88, "guests'_spacing_along_their_rows_and_between_those_A": [10.1, 11.3], "doubts": ["Some of these results are doubtful; see the notes after them."], "results": {"r²SCAN": {"specific_resistance_fOhm_m2": 1.56, "conductance_per_fOhm_m2": 0.3127, "perfect_crystal's_ballistic_conductance_per_fOhm_m2": 0.612, "percent_of_channels_reflected": 48.9, "program's_estimate_of_the_k_sum's_error_in_the_conductance_percent": 0.8}, "PBEsol": {"specific_resistance_fOhm_m2": 1.49, "conductance_per_fOhm_m2": 0.3222, "perfect_crystal's_ballistic_conductance_per_fOhm_m2": 0.621, "percent_of_channels_reflected": 48.1, "program's_estimate_of_the_k_sum's_error_in_the_conductance_percent": 0.7}, "LAK": {"specific_resistance_fOhm_m2": 1.63, "conductance_per_fOhm_m2": 0.3056, "perfect_crystal's_ballistic_conductance_per_fOhm_m2": 0.607, "percent_of_channels_reflected": 49.7, "program's_estimate_of_the_k_sum's_error_in_the_conductance_percent": 0.7}}, "clean_boundary's_specific_resistance_fOhm_m2": {"r²SCAN": 1.55, "PBEsol": 1.47, "LAK": 1.63}, "added_resistance_fOhm_m2": {"r²SCAN": 0.01, "PBEsol": 0.02, "LAK": 0.0}, "added_as_percent_of_the_clean": {"r²SCAN": 1, "PBEsol": 2, "LAK": 0}, "agreement": "The change is within our margin of 3% in every method.", "in_r²SCAN": {"guest's_neighbours_within_1.25_times_its_shortest_bonds_A": {"Si": [2.04, 2.38], "Ni": [2.06, 2.15, 2.16, 2.19]}, "widening_over_the_clean_boundary_A": -0.07, "grains'_slide_from_the_start_A": 0.01, "largest_change_in_a_distance_under_3.5_A_from_the_start_A": 0.04, "guest's_Bader_charge_e": "left out, as the program doubted its basins"}, "notes_on_the_results": {"doubts": ["In r²SCAN and PBEsol and LAK this cell or the clean one lacks the second, refined self-consistent run, so their difference is less sure."]}}, {"guests_per_nm2": 2.63, "guests'_spacing_along_their_rows_and_between_those_A": [6.1, 6.2], "doubts": ["Some of these results are doubtful; see the notes after them."], "results": {"r²SCAN": {"specific_resistance_fOhm_m2": 1.56, "conductance_per_fOhm_m2": 0.3131, "perfect_crystal's_ballistic_conductance_per_fOhm_m2": 0.612, "percent_of_channels_reflected": 48.8, "program's_estimate_of_the_k_sum's_error_in_the_conductance_percent": 0.6}, "PBEsol": {"specific_resistance_fOhm_m2": 1.5, "conductance_per_fOhm_m2": 0.3215, "perfect_crystal's_ballistic_conductance_per_fOhm_m2": 0.621, "percent_of_channels_reflected": 48.2, "program's_estimate_of_the_k_sum's_error_in_the_conductance_percent": 0.7}, "LAK": {"specific_resistance_fOhm_m2": 1.6, "conductance_per_fOhm_m2": 0.3079, "perfect_crystal's_ballistic_conductance_per_fOhm_m2": 0.607, "percent_of_channels_reflected": 49.3, "program's_estimate_of_the_k_sum's_error_in_the_conductance_percent": 0.6}}, "clean_boundary's_specific_resistance_fOhm_m2": {"r²SCAN": 1.55, "PBEsol": 1.47, "LAK": 1.63}, "added_resistance_fOhm_m2": {"r²SCAN": 0.01, "PBEsol": 0.03, "LAK": -0.03}, "added_as_percent_of_the_clean": {"r²SCAN": 0, "PBEsol": 2, "LAK": -2}, "agreement": "The change is within our margin of 3% in every method.", "in_r²SCAN": {"guest's_neighbours_within_1.25_times_its_shortest_bonds_A": {"Si": [2.02, 2.42], "Ni": [2.06, 2.13, 2.16, 2.21]}, "widening_over_the_clean_boundary_A": -0.19, "grains'_slide_from_the_start_A": 0.07, "largest_change_in_a_distance_under_3.5_A_from_the_start_A": 0.14, "guest's_Bader_charge_e": -0.65}, "notes_on_the_results": {"doubts": ["In r²SCAN and PBEsol and LAK this cell or the clean one lacks the second, refined self-consistent run, so their difference is less sure."]}}], "the_boundary": {"about": "In r²SCAN, for the clean boundary in the periodic bicrystal. A bond joins unlike atoms within 2.94 Å. An atom is disturbed if its neighbours lie, as a root mean square, over a tenth of the shortest bond from their places in either grain.", "lattice_constants_A": [5.111, 3.345, 5.569], "energy_J_m2": 0.748, "excess_volume_A3_per_A2": 0.21, "repeat's_area_A2": 38.1, "the_boundary's_plane_is": "a mirror", "disturbed_atoms_per_nm2": 36.8, "net_bonds_missing_per_nm2": 10.5, "shortest_distances_A": {"bicrystal": {"Ni–Ni": 2.59, "Ni–Si": 2.23, "Si–Si": 2.27}, "bulk": {"Ni–Ni": 2.64, "Ni–Si": 2.26, "Si–Si": 2.65}}}, "structure_at_2.63_guests_per_nm2": {"guest's_place_among_the_atoms_between_counted_from_0": 30, "repeat_in_the_plane_A": [[6.1081, 0.0, 0.0], [-1.8314, 6.2326, 0.0]], "lower_crystal": {"fills_the_heights_below_A": 2.61, "vectors_A": [[6.1081, 0.0, 0.0], [-1.8314, 6.2326, 0.0], [-1.8314, 1.2567, 2.5006]], "atoms_A": [["Ni", -0.729, -0.016, 2.477], ["Ni", 0.428, 3.71, 3.689], ["Ni", 2.566, 3.73, 5.245], ["Ni", 1.409, 0.005, 4.033], ["Si", 0.002, 3.212, 1.39], ["Si", -0.304, 1.532, 4.247], ["Si", 1.834, 0.502, 6.331], ["Si", 2.141, 2.182, 3.474]]}, "atoms_between_A": [["Ni", 4.399, 2.468, 2.74], ["Si", 2.143, 2.173, 3.475], ["Ni", 0.43, 3.701, 3.693], ["Si", 1.836, 5.468, 3.828], ["Si", 4.284, 4.463, 3.886], ["Ni", 1.413, -0.002, 4.035], ["Si", -0.303, 1.525, 4.246], ["Ni", 3.55, 1.231, 4.981], ["Ni", 2.576, 3.715, 5.246], ["Si", 0.32, 3.414, 5.98], ["Ni", -1.396, 4.946, 6.185], ["Si", 1.843, 0.479, 6.337], ["Si", 2.457, 5.714, 6.386], ["Ni", 5.697, 1.244, 6.532], ["Si", 3.981, 2.771, 6.751], ["Ni", 1.725, 2.461, 7.488], ["Ni", 0.737, 4.966, 7.72], ["Si", 4.599, 4.682, 8.484], ["Ni", 2.891, 6.201, 8.679], ["Si", 0.004, 1.728, 8.839], ["Si", 2.474, 0.705, 8.951], ["Ni", 3.861, 2.501, 9.028], ["Si", 2.141, 4.034, 9.21], ["Ni", -0.145, 3.75, 10.009], ["Ni", -1.054, 6.155, 10.304], ["Si", 2.709, 5.87, 10.998], ["Ni", 2.828, 1.141, 11.229], ["Si", 0.633, 1.975, 11.304], ["Si", 4.227, 2.974, 11.352], ["Ni", 1.975, 3.755, 11.419], ["B", 0.411, 5.247, 11.423], ["Ni", 4.211, 4.922, 12.58], ["Ni", 5.092, 1.198, 12.611], ["Si", 0.451, 5.221, 13.447], ["Si", 4.384, 2.991, 13.882], ["Si", 0.729, 1.974, 13.881], ["Ni", 2.176, 3.68, 13.886], ["Ni", 2.94, 1.174, 14.068], ["Si", 2.829, 5.86, 14.243], ["Ni", -1.008, 6.194, 14.958], ["Ni", -0.041, 3.728, 15.261], ["Si", 2.221, 4.056, 16.065], ["Ni", 3.929, 2.526, 16.203], ["Si", 2.536, 0.73, 16.317], ["Si", 0.08, 1.735, 16.406], ["Ni", 4.786, -0.01, 16.558], ["Si", 4.677, 4.698, 16.76], ["Ni", 0.803, 4.981, 17.525], ["Ni", 1.791, 2.478, 17.771], ["Si", 4.051, 2.787, 18.487], ["Ni", -0.345, 1.259, 18.716], ["Si", 2.528, 5.728, 18.855], ["Si", 1.91, 0.493, 18.914], ["Ni", -1.327, 4.959, 19.064], ["Si", 0.385, 3.428, 19.273], ["Ni", 2.646, 3.73, 20.0], ["Ni", 3.62, 1.244, 20.265], ["Si", -0.234, 1.536, 21.002], ["Ni", 1.482, 0.01, 21.212], ["Si", 4.352, 4.476, 21.362], ["Si", 1.906, 5.481, 21.417], ["Ni", 0.5, 3.714, 21.556], ["Si", 2.213, 2.186, 21.771], ["Ni", 4.468, 2.481, 22.506]], "upper_crystal": {"fills_the_heights_above_A": 22.637, "vectors_A": [[-6.1081, 0.0, 0.0], [1.8314, -6.2326, 0.0], [1.8314, -1.2567, 2.5006]], "atoms_A": [["Ni", 5.081, 6.255, 15.001], ["Ni", 3.924, 2.53, 16.213], ["Ni", 1.785, 2.51, 17.769], ["Ni", 2.942, 6.235, 16.557], ["Si", 4.349, 3.027, 13.915], ["Si", 4.655, 4.708, 16.772], ["Si", 2.517, 5.738, 18.855], ["Si", 2.21, 4.057, 15.999]]}}, "run_times": ["r²SCAN relaxation between two leads, in our DFT code (110 atoms): 18 s on one H200.", "r²SCAN relaxation of a bicrystal and its third vector, in our DFT code, 2 runs (80 to 240 atoms): 11 to 23 s each on one H100.", "r²SCAN relaxation of a bicrystal and its third vector, in our DFT code, 2 runs (80 to 240 atoms): 52 to 70 s each on 32 vCPUs (AMD EPYC, AMD EPYC 9755).", "r²SCAN relaxation between two leads, in our DFT code, 2 runs (110 to 330 atoms): 145 to 1,227 s each on 32 vCPUs (Intel Xeon).", "r²SCAN transmission in our DFT code (480 atoms): 679 s on one H100.", "PBEsol transmission in our DFT code (480 atoms): 505 s on one H100.", "LAK transmission in our DFT code (480 atoms): 2,017 s on one H100.", "r²SCAN transmission in our DFT code, 2 runs (160 atoms): 1,984 to 2,626 s each on 32 vCPUs (AMD EPYC 9755).", "PBEsol transmission in our DFT code, 2 runs (160 atoms): 1,133 to 2,200 s each on 32 vCPUs (AMD EPYC, Intel Xeon).", "LAK transmission in our DFT code, 2 runs (160 atoms): 2,707 to 3,006 s each on 32 vCPUs (AMD EPYC 9755)."]}